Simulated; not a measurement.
{"formula": "Sc2SiTe", "space_group": "R-3m", "property": "phonon-limited electrical resistivity", "method": {"name": "Harmonic phonons and their coupling to the electrons by linear response in PBEsol, with spin–orbit coupling, and then the Boltzmann equation, whose result our own script scales to the converged plasma energy", "program": "dft", "known_error": "In our tests on 16 heavy metals it gave 0.6 to 1.3 times the measured resistivities, and typically 0.85 times."}, "notes": ["The mesh of phonons stands for a supercell 11 Å wide. The electrons' smearing of 0.4 eV, with which the phonons were calculated, can hide a weak charge-density wave. For the sums over the Fermi surface, the phonons and their coupling were interpolated onto a much denser mesh.", "The resistivity that is given without an axis is the inverse of the conductivity's mean over directions, the mean free path is a mean too, and the plasma energy a root mean square.", "In our tests on 19 superconductors, which were without spin–orbit coupling, λ in PBEsol missed the value inferred from experiment by a factor of 1.4 on average.", "It's in PBEsol since we don't run r²SCAN's linear response with spin–orbit coupling."], "caution": "Some of these results are doubtful; see the notes after them.", "values": {"resistivity_300K_microohm_cm": 19, "resistivity_by_axis_300K_microohm_cm": {"a": 18, "c": 21}, "resistivity_rise_300K_percent_per_K": 0.39, "resistivity_77K_microohm_cm": 2.1, "resistivity_of_8nm_wire_along_best_of_three_axes_300K_microohm_cm": 57, "current_weighted_mean_free_path_300K_nm": 20, "drude_lifetime_300K_fs": 32, "electronic_thermal_conductivity_by_wiedemann_franz_300K_W_per_m_K": 39, "plasma_energy_eV": 2.9, "plasma_energy_by_axis_eV": {"a": 3.0, "c": 2.6}, "root_mean_square_fermi_speed_1e6_m_per_s": 0.58, "states_of_both_spins_at_fermi_level_per_eV_per_atom": 0.2, "electron_phonon_coupling_lambda": 0.13, "transport_electron_phonon_coupling": 0.14, "phonon_energy_below_which_half_of_the_transport_coupling_lies_meV": 26, "phonon_energy_below_which_half_of_the_resistivity_at_77K_lies_meV": 13}, "structure": {"cell": {"a": 3.994, "c": 20.122}, "sites": [["Sc", "6c", 0, 0, 0.2613], ["Si", "3a", 0, 0, 0], ["Te", "3b", 0, 0, 0.5]], "relaxed_in": "r²SCAN", "starting_structure": "a calculated one from the Alexandria database"}, "ground_state": {"method": "r²SCAN", "program": "dft", "energy_above_hull_meV_per_atom": 45, "magnetic_order": "none"}, "notes_on_the_results": {"notes": ["The values aren't for the structure given, but for the one to which it relaxes again in PBEsol without spin–orbit coupling, where its volume is 4.4% smaller.", "In μΩ cm, the resistivity is 1207 times the transport coupling, λ_tr, over the square of the plasma energy in eV, times 0.91 for how fully 300 K excites the phonons, and times 0.98 for the rest: the current favours the states that scatter least, and the bands change within kT of the Fermi level. The rise with temperature and the value at 77 K are by Ziman's formula, which at 77 K lay 10 to 80% above the full Boltzmann equation in our tests.", "The wire is a square one along a, the best of three directions at right angles, whose walls scatter every electron diffusely. Wires in other directions may differ: in our two tests on cubic metals, they gave up to 7% more in NiAl, and about twice as much in ReO₃.", "The mean free path isn't scaled to the converged plasma energy, and its convergence with the mesh for the Fermi surface wasn't checked. With an eighth of the points on the mesh for the Fermi surface, the resistivity comes out 1% lower, and the wire's differs by 1%. The full mesh's density of states is within 3% of the converged one. The phonons' own mesh wasn't refined. At q = (0, 0, 1.5) and q = (0.5, 0, 0.5) in the reciprocal axes of the cell that is given, where a distortion would double the primitive cell, the phonons are merely interpolated, so an instability there could be missed."]}, "run_times": {"this_property": ["PBEsol single point (4 atoms, 108 k-points): 2 s on 4 vCPUs (Intel Xeon 6975P-C).", "PBEsol relaxation, 2 runs (4 atoms): 6 s (500 k-points, 5 steps) and 36 s (2,916 k-points, 4 steps) on 4 vCPUs.", "PBEsol+SOC DFPT electron–phonon coupling with its ground state, Boltzmann resistivity and Eliashberg equations (4 atoms, 432 k-points, 16-point q-mesh, 8,192-point fine k- and q-mesh): 20 min on 60 vCPUs (Intel Xeon).", "Together these used 20 vCPU-hours."]}}